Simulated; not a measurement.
{"formula": "SrYAgSeS2", "space_group": "Cmcm", "property": "Bader charges", "method": {"name": "r²SCAN, with Bader's analysis of the density", "program": "our DFT code", "known_error": "In our tests on over 100 crystals, our DFT code's and VASP's mean charges of an element differed by 0.01 e in the median, and by about 0.3 e at most, in perchlorates, where our DFT code's match a calculation with all the electrons."}, "notes": ["A Bader charge is not an oxidation state: in a salt it's usually smaller, and in an alloy it also counts how the atoms share the space.", "Our own script averages the atoms' charges, and gives any maximum of the density on a bond between two like atoms of a non-metal or metalloid to those atoms.", "The remaining notes are on the crystal's structure and ground state.", "r²SCAN puts Cu's and Ag's filled d levels too high, so such a compound's gap is typically 0.6 to 1.1 eV too narrow, and can close."], "values": {"mean_charges_e": {"Ag": 0.14, "Sr": 1.56, "Y": 2.01, "Se": -1.15, "S": -1.28}, "mean_basin_volumes_Å3": {"Ag": 19.4, "Sr": 19.6, "Y": 14.8, "Se": 30.6, "S": 31.0}}, "structure": {"cell": {"a": 4.06, "b": 13.579, "c": 10.621}, "sites": [["Ag", "4c", 0, 0.4747, 0.25], ["Sr", "4c", 0, 0.765, 0.25], ["Y", "4a", 0, 0, 0], ["Se", "4c", 0, 0.0961, 0.25], ["S", "8f", 0, 0.3667, 0.0605]], "relaxed_in": "r²SCAN", "starting_structure": "a calculated one from the Open Quantum Materials Database"}, "ground_state": {"method": "r²SCAN", "program": "our DFT code", "energy_above_hull_meV_per_atom": 70, "magnetic_order": "none"}, "run_times": {"this_property": ["Our DFT code, r²SCAN single point with Bader charges (12 atoms, 144 k-points): 24 s on 4 vCPUs (AMD EPYC)."]}}